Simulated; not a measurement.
{"formula": "K3NaZn2Ge2", "space_group": "Pm", "property": "electric field gradients and quadrupole couplings", "method": {"name": "r²SCAN", "program": "dft", "known_error": "In our tests on 74 crystals, 83 quadrupole couplings of various elements lay typically 10% from the measured ones, and within 25% four times in five, though small ones can be far off."}, "notes": ["The gradients are for atoms at rest. Vzz is the tensor's principal value of largest size. A coupling is the size of eQVzz/h, for the isotope's tabulated quadrupole moment Q (Stone, IAEA, INDC(NDS)-0833, 2021). A site's number counts its element's sites in the structure's order."], "caution": "Some of these results are doubtful; see the notes after them.", "structure": {"cell": {"a": 6.306, "b": 5.859, "c": 6.537, "beta": 105.01}, "sites": [["K", "1a", 0, 0, 0], ["K", "1a", 0.3571, 0, 0.678], ["K", "1b", 0.0809, 0.5, 0.3782], ["Na", "1b", 0.7177, 0.5, 0.6977], ["Zn", "2c", 0.5474, 0.247, 0.2037], ["Ge", "1a", 0.7889, 0, 0.4517], ["Ge", "1b", 0.332, 0.5, 0.9422]], "relaxed_in": "r²SCAN", "starting_structure": "a calculated one from the Open Quantum Materials Database"}, "values": {"sites": {"K1": {"Vzz_1e21_V_per_m2": -1.22, "asymmetry": 0.13, "isotope": "39K", "quadrupole_coupling_size_MHz": 1.78, "highest_NQR_line_MHz": 0.893}, "K2": {"Vzz_1e21_V_per_m2": -0.96, "asymmetry": 0.99, "isotope": "39K", "quadrupole_coupling_size_MHz": 1.4, "highest_NQR_line_MHz": 0.808}, "K3": {"Vzz_1e21_V_per_m2": -1.31, "asymmetry": 0.15, "isotope": "39K", "quadrupole_coupling_size_MHz": 1.91, "highest_NQR_line_MHz": 0.956}, "Na": {"Vzz_1e21_V_per_m2": 0.65, "asymmetry": 0.76, "Vzz_axis": "at 77° to its shortest bond (to Ge)", "isotope": "23Na", "quadrupole_coupling_size_MHz": 1.63, "highest_NQR_line_MHz": 0.891}, "Zn": {"Vzz_1e21_V_per_m2": -13.9, "asymmetry": 0.18, "isotope": "67Zn", "quadrupole_coupling_size_MHz": 40.9, "highest_NQR_line_MHz": 12.2}, "Ge1": {"Vzz_1e21_V_per_m2": -0.83, "asymmetry": 0.23, "isotope": "73Ge", "quadrupole_coupling_size_MHz": 3.93, "highest_NQR_line_MHz": 0.652}, "Ge2": {"Vzz_1e21_V_per_m2": 3.54, "asymmetry": 0.56, "isotope": "73Ge", "quadrupole_coupling_size_MHz": 16.8, "highest_NQR_line_MHz": 2.73}}}, "ground_state": {"method": "r²SCAN", "program": "dft", "energy_above_hull_meV_per_atom": 15, "magnetic_order": "none"}, "notes_on_the_results": {"notes": ["Where the asymmetry is near 1, Vzz's sign and axis say little.", "The remaining notes are on the crystal's structure and ground state.", "In r²SCAN, a gap as narrow as this crystal's is often half the real one, or less."]}, "run_times": {"this_property": ["r²SCAN single point with electric field gradients (8 atoms, 168 k-points): 45 s on 4 vCPUs (Intel Xeon)."]}}